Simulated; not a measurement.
{"formula": "TaV2O6", "space_group": "Amm2", "property": "shifts of the vibrations at Γ with pressure", "method": {"name": "harmonic modes at Γ, from force constants by displacements in r²SCAN+U, in cells with 1% less and more volume, with the shape and atoms relaxed, in the same magnetic order", "program": "The DFT code, with our own scripts for the modes and their slopes", "known_error": "We haven't tested a magnet's slopes against measurement, but in 14 insulators without moments, half of 62 measured slopes, all under 10 cm⁻¹ per GPa, were met within 0.4."}, "notes": ["A Grüneisen parameter is −d ln ν/d ln V, and a slope is that times the frequency over the bulk modulus, both at zero pressure and 0 K.", "In our tests, two codes' Grüneisen parameters differed by up to 0.15 for lines above 170 cm⁻¹, and mostly by up to 0.4 for those from 90 to 150, and none under 90 was compared. For a line near 90 cm⁻¹ that pressure softens fast, they were −5.9 and −4.4.", "Polar modes are taken at their transverse frequencies.", "The values leave out spin–orbit coupling.", "The remaining notes are on the crystal's structure and ground state.", "In our tests on oxides, the gap in r²SCAN with a U missed measured ones by 0.5 eV on average, and was about as often too wide as too narrow.", "r²SCAN+U can choose the wrong magnetic order, or give one to a crystal that really has none.", "With a U, an order of the d orbitals can distort a crystal far more than it really does."], "structure": {"cell": {"a": 9.049, "b": 6.5, "c": 6.526}, "sites": [["Ta", "2a", 0, 0, 0], ["Ta", "2b", 0.5, 0, 0.4671], ["V", "4c", 0.1658, 0, 0.4961], ["V", "4c", 0.3328, 0, 0.9718], ["O", "2a", 0, 0, 0.2915], ["O", "2a", 0, 0, 0.684], ["O", "4c", 0.3346, 0, 0.2878], ["O", "4c", 0.3391, 0, 0.697], ["O", "4e", 0.5, 0.195, 0.9948], ["O", "8f", 0.1686, 0.1967, 0.9867]], "relaxed_in": "r²SCAN+U (U = 1 eV on V)", "starting_structure": "a calculated one from the Alexandria database"}, "values": {"highest_mode_slope_cm-1_per_GPa": 2.6, "highest_mode_gruneisen_parameter": 0.67, "least_gruneisen_parameter_of_modes_from_50_cm-1": -4.0, "modes": [{"frequency_cm-1": 71, "symmetry": "B2", "allowed_in": "Raman and infrared", "gruneisen_parameter": 0.2, "slope_cm-1_per_GPa": 0.1, "kinetic_energy_and_motion": "Ta 84%"}, {"frequency_cm-1": 94, "symmetry": "A1", "allowed_in": "Raman and infrared", "gruneisen_parameter": -2.6, "slope_cm-1_per_GPa": -1.1, "kinetic_energy_and_motion": "Ta 82%"}, {"frequency_cm-1": 123, "symmetry": "B1", "allowed_in": "Raman and infrared", "gruneisen_parameter": 0.1, "slope_cm-1_per_GPa": 0.0, "kinetic_energy_and_motion": "Ta 73%, V 20%"}, {"frequency_cm-1": 149, "symmetry": "B2", "allowed_in": "Raman and infrared", "gruneisen_parameter": -4.0, "slope_cm-1_per_GPa": -2.8, "kinetic_energy_and_motion": "O 97%"}, {"frequency_cm-1": 181, "symmetry": "A2", "allowed_in": "Raman", "gruneisen_parameter": 0.88, "slope_cm-1_per_GPa": 0.8, "kinetic_energy_and_motion": "V 83%, O 17%"}, {"frequency_cm-1": 185, "symmetry": "B1", "allowed_in": "Raman and infrared", "gruneisen_parameter": 0.6, "slope_cm-1_per_GPa": 0.5, "kinetic_energy_and_motion": "V 75%, O 19%"}, {"frequency_cm-1": 202, "symmetry": "B1", "allowed_in": "Raman and infrared", "gruneisen_parameter": 2.49, "slope_cm-1_per_GPa": 2.4, "kinetic_energy_and_motion": "O 42%, Ta 36%, V 23%"}, {"frequency_cm-1": 209, "symmetry": "B2", "allowed_in": "Raman and infrared", "gruneisen_parameter": 0.36, "slope_cm-1_per_GPa": 0.4, "kinetic_energy_and_motion": "Ta 48%, O 39%"}, {"frequency_cm-1": 216, "symmetry": "A1", "allowed_in": "Raman and infrared", "gruneisen_parameter": 0.05, "slope_cm-1_per_GPa": 0.1, "kinetic_energy_and_motion": "Ta 46%, O 42%"}, {"frequency_cm-1": 235, "symmetry": "B2", "allowed_in": "Raman and infrared", "gruneisen_parameter": -0.77, "slope_cm-1_per_GPa": -0.8, "kinetic_energy_and_motion": "O 95%"}, {"frequency_cm-1": 239, "symmetry": "A2", "allowed_in": "Raman", "gruneisen_parameter": -1.11, "slope_cm-1_per_GPa": -1.2, "kinetic_energy_and_motion": "O 98%"}, {"frequency_cm-1": 257, "symmetry": "B1", "allowed_in": "Raman and infrared", "gruneisen_parameter": 1.23, "slope_cm-1_per_GPa": 1.5, "kinetic_energy_and_motion": "V 57%, O 32%"}, {"frequency_cm-1": 274, "symmetry": "B2", "allowed_in": "Raman and infrared", "gruneisen_parameter": 0.28, "slope_cm-1_per_GPa": 0.4, "kinetic_energy_and_motion": "O 89%"}, {"frequency_cm-1": 280, "symmetry": "B1", "allowed_in": "Raman and infrared", "gruneisen_parameter": 1.3, "slope_cm-1_per_GPa": 1.7, "kinetic_energy_and_motion": "V 70%, O 23%"}, {"frequency_cm-1": 304, "symmetry": "A1", "allowed_in": "Raman and infrared", "gruneisen_parameter": 0.03, "slope_cm-1_per_GPa": 0.0, "kinetic_energy_and_motion": "V 50%, O 47%"}, {"frequency_cm-1": 305, "symmetry": "B2", "allowed_in": "Raman and infrared", "gruneisen_parameter": 0.6, "slope_cm-1_per_GPa": 0.9, "kinetic_energy_and_motion": "O 54%, V 44%"}, {"frequency_cm-1": 305, "symmetry": "A2", "allowed_in": "Raman", "gruneisen_parameter": 2.0, "slope_cm-1_per_GPa": 2.9, "kinetic_energy_and_motion": "V 99%"}, {"frequency_cm-1": 305, "symmetry": "A1", "allowed_in": "Raman and infrared", "gruneisen_parameter": 0.04, "slope_cm-1_per_GPa": 0.1, "kinetic_energy_and_motion": "O 92%"}, {"frequency_cm-1": 322, "symmetry": "A2", "allowed_in": "Raman", "gruneisen_parameter": -0.01, "slope_cm-1_per_GPa": 0.0, "kinetic_energy_and_motion": "O 92%"}, {"frequency_cm-1": 325, "symmetry": "B1", "allowed_in": "Raman and infrared", "gruneisen_parameter": 1.02, "slope_cm-1_per_GPa": 1.6, "kinetic_energy_and_motion": "O 51%, V 44%"}, {"frequency_cm-1": 332, "symmetry": "A1", "allowed_in": "Raman and infrared", "gruneisen_parameter": 1.54, "slope_cm-1_per_GPa": 2.4, "kinetic_energy_and_motion": "V 68%, O 26%"}, {"frequency_cm-1": 339, "symmetry": "B1", "allowed_in": "Raman and infrared", "gruneisen_parameter": 0.56, "slope_cm-1_per_GPa": 0.9, "kinetic_energy_and_motion": "O 59%, V 38%; stretches V–O"}, {"frequency_cm-1": 341, "symmetry": "B2", "allowed_in": "Raman and infrared", "gruneisen_parameter": 1.87, "slope_cm-1_per_GPa": 3.0, "kinetic_energy_and_motion": "V 69%, O 22%"}, {"frequency_cm-1": 341, "symmetry": "A1", "allowed_in": "Raman and infrared", "gruneisen_parameter": 1.59, "slope_cm-1_per_GPa": 2.6, "kinetic_energy_and_motion": "V 74%, O 21%"}, {"frequency_cm-1": 362, "symmetry": "A2", "allowed_in": "Raman", "gruneisen_parameter": 0.57, "slope_cm-1_per_GPa": 1.0, "kinetic_energy_and_motion": "O 100%"}, {"frequency_cm-1": 382, "symmetry": "A1", "allowed_in": "Raman and infrared", "gruneisen_parameter": 1.27, "slope_cm-1_per_GPa": 2.3, "kinetic_energy_and_motion": "V 96%; stretches V–O"}, {"frequency_cm-1": 390, "symmetry": "B2", "allowed_in": "Raman and infrared", "gruneisen_parameter": 0.3, "slope_cm-1_per_GPa": 0.6, "kinetic_energy_and_motion": "O 98%"}, {"frequency_cm-1": 405, "symmetry": "B1", "allowed_in": "Raman and infrared", "gruneisen_parameter": 2.31, "slope_cm-1_per_GPa": 4.4, "kinetic_energy_and_motion": "O 95%; stretches V–O"}, {"frequency_cm-1": 413, "symmetry": "A1", "allowed_in": "Raman and infrared", "gruneisen_parameter": 1.74, "slope_cm-1_per_GPa": 3.4, "kinetic_energy_and_motion": "O 86%; stretches V–O"}, {"frequency_cm-1": 422, "symmetry": "B2", "allowed_in": "Raman and infrared", "gruneisen_parameter": 1.29, "slope_cm-1_per_GPa": 2.6, "kinetic_energy_and_motion": "O 97%"}, {"frequency_cm-1": 424, "symmetry": "A2", "allowed_in": "Raman", "gruneisen_parameter": 2.08, "slope_cm-1_per_GPa": 4.2, "kinetic_energy_and_motion": "O 95%; stretches V–O"}, {"frequency_cm-1": 430, "symmetry": "B1", "allowed_in": "Raman and infrared", "gruneisen_parameter": 2.35, "slope_cm-1_per_GPa": 4.8, "kinetic_energy_and_motion": "O 95%; stretches V–O"}, {"frequency_cm-1": 440, "symmetry": "B2", "allowed_in": "Raman and infrared", "gruneisen_parameter": 0.67, "slope_cm-1_per_GPa": 1.4, "kinetic_energy_and_motion": "O 99%"}, {"frequency_cm-1": 458, "symmetry": "B1", "allowed_in": "Raman and infrared", "gruneisen_parameter": 1.52, "slope_cm-1_per_GPa": 3.3, "kinetic_energy_and_motion": "O 89%; stretches V–O"}, {"frequency_cm-1": 472, "symmetry": "A2", "allowed_in": "Raman", "gruneisen_parameter": 1.5, "slope_cm-1_per_GPa": 3.4, "kinetic_energy_and_motion": "O 100%; stretches V–O"}, {"frequency_cm-1": 483, "symmetry": "A1", "allowed_in": "Raman and infrared", "gruneisen_parameter": 1.61, "slope_cm-1_per_GPa": 3.7, "kinetic_energy_and_motion": "O 90%; stretches V–O"}, {"frequency_cm-1": 496, "symmetry": "B2", "allowed_in": "Raman and infrared", "gruneisen_parameter": 2.04, "slope_cm-1_per_GPa": 4.8, "kinetic_energy_and_motion": "O 94%; stretches V–O"}, {"frequency_cm-1": 508, "symmetry": "B1", "allowed_in": "Raman and infrared", "gruneisen_parameter": 1.04, "slope_cm-1_per_GPa": 2.5, "kinetic_energy_and_motion": "O 96%; stretches V–O"}, {"frequency_cm-1": 525, "symmetry": "A1", "allowed_in": "Raman and infrared", "gruneisen_parameter": 0.45, "slope_cm-1_per_GPa": 1.1, "kinetic_energy_and_motion": "O 94%; stretches V–O and Ta–O"}, {"frequency_cm-1": 526, "symmetry": "B2", "allowed_in": "Raman and infrared", "gruneisen_parameter": 1.59, "slope_cm-1_per_GPa": 4.0, "kinetic_energy_and_motion": "O 87%; stretches Ta–O and V–O"}, {"frequency_cm-1": 538, "symmetry": "B1", "allowed_in": "Raman and infrared", "gruneisen_parameter": 0.75, "slope_cm-1_per_GPa": 1.9, "kinetic_energy_and_motion": "O 87%; stretches V–O"}, {"frequency_cm-1": 553, "symmetry": "A1", "allowed_in": "Raman and infrared", "gruneisen_parameter": 0.99, "slope_cm-1_per_GPa": 2.6, "kinetic_energy_and_motion": "O 94%; stretches V–O and Ta–O"}, {"frequency_cm-1": 564, "symmetry": "A1", "allowed_in": "Raman and infrared", "gruneisen_parameter": 0.63, "slope_cm-1_per_GPa": 1.7, "kinetic_energy_and_motion": "O 87%; stretches V–O"}, {"frequency_cm-1": 576, "symmetry": "A2", "allowed_in": "Raman", "gruneisen_parameter": 1.46, "slope_cm-1_per_GPa": 4.0, "kinetic_energy_and_motion": "O 97%; stretches Ta–O and V–O"}, {"frequency_cm-1": 618, "symmetry": "B1", "allowed_in": "Raman and infrared", "gruneisen_parameter": 0.94, "slope_cm-1_per_GPa": 2.8, "kinetic_energy_and_motion": "O 96%; stretches V–O and Ta–O"}, {"frequency_cm-1": 624, "symmetry": "B1", "allowed_in": "Raman and infrared", "gruneisen_parameter": 0.18, "slope_cm-1_per_GPa": 0.5, "kinetic_energy_and_motion": "O 96%; stretches V–O"}, {"frequency_cm-1": 630, "symmetry": "A1", "allowed_in": "Raman and infrared", "gruneisen_parameter": 1.15, "slope_cm-1_per_GPa": 3.4, "kinetic_energy_and_motion": "O 95%; stretches Ta–O"}, {"frequency_cm-1": 658, "symmetry": "A1", "allowed_in": "Raman and infrared", "gruneisen_parameter": 1.26, "slope_cm-1_per_GPa": 3.9, "kinetic_energy_and_motion": "O 98%; stretches Ta–O and V–O"}, {"frequency_cm-1": 691, "symmetry": "B1", "allowed_in": "Raman and infrared", "gruneisen_parameter": -0.03, "slope_cm-1_per_GPa": -0.1, "kinetic_energy_and_motion": "O 88%; stretches Ta–O"}, {"frequency_cm-1": 803, "symmetry": "A1", "allowed_in": "Raman and infrared", "gruneisen_parameter": 1.0, "slope_cm-1_per_GPa": 3.8, "kinetic_energy_and_motion": "O 99%; stretches Ta–O and V–O"}, {"frequency_cm-1": 825, "symmetry": "A1", "allowed_in": "Raman and infrared", "gruneisen_parameter": 0.67, "slope_cm-1_per_GPa": 2.6, "kinetic_energy_and_motion": "O 97%; stretches Ta–O and V–O"}], "bulk_modulus_GPa": 212, "percent_change_of_axes_for_1_percent_of_volume": {"a": 0.23, "b": 0.33, "c": 0.44}}, "ground_state": {"method": "r²SCAN+U", "program": "dft", "energy_above_hull_meV_per_atom": 7, "magnetic_order": "ferromagnetic"}, "notes_on_the_results": {"notes": ["A separate calculation of its harmonic spectrum, by frozen waves, found no imaginary mode at its own wavevectors.", "The remaining notes are on the crystal's structure and ground state.", "The crystal's relaxation began in space group P4_2/mnm with 18 atoms in the primitive cell, and didn't keep that symmetry."]}, "run_times": {"this_property": ["r²SCAN+U relaxation in a fixed cell, 8 runs (18 atoms, 192 k-points, spin-polarised): from 26 s (2 steps) to 90 s (7 steps) on 16 vCPUs (AMD EPYC), summing to 7.5 min.", "r²SCAN+U finite-difference Γ-point phonons with their ground state, 3 runs (18 atoms, 192 k-points, spin-polarised): 11 to 25 min each on 16 vCPUs, summing to 54 min.", "Together these used 16 vCPU-hours."]}}